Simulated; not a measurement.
{"formula": "Y2SbTe", "space_group": "P4/mmm", "property": "relaxed structure and formation energy", "method": {"name": "r²SCAN+rVV10", "program": "dft", "known_error": "On compounds with a large volume per atom in our tests, it missed measured formation enthalpies by 0.06 eV per atom and volumes by 1.7% on average. Its competing phases and elements may have used any of our builds. Put on one zero, their energies agreed within 0.13 meV per atom in nine of ten, but about one magnetic run in fifty ended in another state."}, "notes": ["A learned potential took the relaxation's first steps, and DFT finished it. No distortion of lower symmetry was looked for, except any that an order of spins or orbitals brings, so the crystal may be unstable against one.", "The values with spin–orbit coupling rest on a further run, with no atom moved. All the others leave it out.", "The hull is built from a list of measured and predicted phases of these elements, in the same method. Most of those were relaxed by a learned potential and then loosely by DFT, which in a few left the potential's cell as it was.", "In our tests the cohesive energies of 22 transition metals missed by 0.4 eV per atom on average, and a compound carries its elements' errors in proportion.", "The states at the Fermi level are averaged over about 0.1 eV.", "A label such as Y1 counts that element's sites, in the structure's order.", "The formation energy is relative to hcp Y (ferromagnetic in r²SCAN+rVV10, unlike the real metal; the moments lower that metal by about 40 meV per Y atom), rhombohedral Sb and trigonal Te."], "values": {"formation_energy_eV_per_atom": -1.522, "energy_above_hull_meV_per_atom": 6, "cohesive_energy_eV_per_atom": 5.02, "band_gap_eV": 0.0, "states_at_fermi_level_per_eV_per_atom": 0.35, "unenhanced_sommerfeld_coefficient_mJ_per_K2_per_mol_of_atoms": 0.82, "density_g_per_cm3": 6.08, "volume_Å3_per_atom": 29.18, "magnetic_order": "none", "formation_energy_with_spin_orbit_eV_per_atom": -1.517, "band_gap_with_spin_orbit_eV": 0.0, "states_at_fermi_level_with_spin_orbit_per_eV_per_atom": 0.35, "dimensions_of_bonding": 3, "is_polar": false, "nearest_neighbours_Å": {"Y–Sb": 3.08, "Y–Te": 3.08}, "neighbours": {"Y1": "2 Sb at 3.08 Å and 4 Te at 3.08 Å", "Y2": "2 Te at 3.08 Å and 4 Sb at 3.08 Å", "Sb": "6 Y at 3.08 Å [octahedron]", "Te": "6 Y at 3.08 Å [TeY₆ octahedron]"}, "lowest_mixture_of_other_formulas": [{"formula": "Y3Sb2Te", "space_group": "Immm", "share_of_atoms": 0.75, "formation_energy_eV_per_atom": -1.506, "structure_is_from": "OQMD"}, {"formula": "YTe", "space_group": "P6_3/mmc", "share_of_atoms": 0.25, "formation_energy_eV_per_atom": -1.578, "structure_is_by_analogy": true}], "energy_above_that_mixture_meV_per_atom": 3}, "structure": {"cell": {"a": 4.355, "c": 6.155}, "sites": [["Y", "1a", 0, 0, 0], ["Y", "1d", 0.5, 0.5, 0.5], ["Sb", "1b", 0, 0, 0.5], ["Te", "1c", 0.5, 0.5, 0]], "relaxed_in": "r²SCAN+rVV10", "before_relaxation": {"source": "a calculated one, made by putting other elements into a structure from the Materials Project or the Crystallography Open Database and relaxing it with the learned potential PET-OMat", "space_group": "P4/mmm", "cell": {"a": 4.374, "c": 6.181}, "sites": [["Y", "1a", 0, 0, 0], ["Y", "1d", 0.5, 0.5, 0.5], ["Sb", "1b", 0, 0, 0.5], ["Te", "1c", 0.5, 0.5, 0]]}}, "notes_on_the_results": {"notes": ["Through its 4 Te, Y1 shares edges with 4 Y, and corners with 12 Y (Y–Te–Y 90 to 180°). Through its 2 Te, Y2 shares corners with 10 Y (Y–Te–Y 90 to 180°). That count leaves out Sb.", "The crystal lies 6 meV per atom above another structure of this formula, one built by analogy with a form of Tm₂SbTe, in space group R-3m. That structure has a formation energy of −1.527 eV per atom and 29.3 Å³ per atom, and is listed with 4 atoms in its primitive cell. On its own mesh of k-points, that structure's gap is zero in r²SCAN+rVV10.", "The YTe in the mixture lies 35 meV per atom below a measured form, which is in space group Fm-3m (COD 9008769).", "The relaxed crystal is itself among the listed phases, one built by analogy with a form of Ce₂SbTe.", "No lower state came from starting with parallel or opposed spins."]}, "run_times": {"relaxation_and_ground_state": ["r²SCAN+rVV10 single point, 9 runs: from 3 s (4 atoms, 256 k-points, light settings) to 16 s (8 atoms, 128 k-points, spin-polarised, light settings) on 4 vCPUs, summing to 83 s.", "r²SCAN+rVV10 relaxation, 2 runs (4 atoms, 4 steps): 11 s (300 k-points) and 13 s (1,792 k-points) on 4 vCPUs (Intel Xeon).", "r²SCAN+rVV10 single point with band energies (4 atoms, 392 k-points, bands at 186 k-points): 7 s on 4 vCPUs (Intel Xeon 6975P-C).", "r²SCAN+rVV10 single point with density of states (4 atoms, 1,372 k-points): 11 s on 4 vCPUs (Intel Xeon 6975P-C).", "r²SCAN+rVV10+SOC single point with density of states (4 atoms, 1,372 k-points): 24 s on 4 vCPUs (Intel Xeon 6975P-C).", "Together these used 9.9 vCPU-minutes."]}}